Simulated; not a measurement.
{"title": "GeH₄(g) + H* → GeH₃* + H₂(g), at a surface Si atom on H-covered Si(111)", "sort": "exchange with a surface group", "process": "epitaxy on Si from the vapour, or its doping, pretreatment or contamination", "equation": "GeH₄(g) + H* → GeH₃* + H₂(g)", "surface": "H-covered Si(111): unreconstructed. Each dangling bond bears H. The site is a surface Si atom. In the equation, * marks a group on the surface.", "molecules": ["germane"], "series": [{"series": "exchange with a surface group, as the face changes (reaction: GeH₄(g) + H* → GeH₃* + H₂(g); crystal: Si; cover of the other sites: H)", "what_changes": "the face", "here": "(111), at a surface Si atom"}, {"series": "exchange with a surface group, as the reaction changes (crystal: Si; face: (111); cover of the other sites: H; at a surface Si atom)", "what_changes": "the reaction", "here": "GeH₄(g) + H* → GeH₃* + H₂(g)"}, {"series": "exchange with a surface group, as the crystal changes (reaction: GeH₄(g) + H* → GeH₃* + H₂(g); face: (111); cover of the other sites: H)", "what_changes": "the crystal", "here": "Si, at a surface Si atom"}], "method": {"slab": "The slab has 8 atomic layers, and was built at the bulk's r²SCAN+rVV10 lattice constants. Its lowest two layers are held, as is the underside's ending of H. The top's reconstruction and cover were chosen, and weren't tested against others. For this record DFT relaxed all but the 27 held atoms of the slab's 90 (Si₇₂H₁₈), in a periodic cell of 11.53 by 11.53 Å at 120° (1.15 nm²) that is 30 Å high.", "dft": "Plane-wave PAW DFT in our DFT code, with a cutoff of 510 eV (around which the plane waves fade out), a 2×2 mesh of k-points shifted from Γ by 0.5 and 0.5 of a step, Gaussian smearing of 0.02 eV and a dipole correction. Each gas is one molecule in a box, at the same cutoff. Structures were converged on r²SCAN+rVV10's own forces, to 0.03 eV/Å unless a doubt says otherwise, by our optimiser, in which a learned potential only chooses the next point. Each energy is then a single point with a search for lower electronic states, magnetic ones included. The values in HSE06-D3(BJ), rev-vdW-DF2, RPBE and ωB97M-V are such single points on r²SCAN+rVV10's structures, and not those methods' own minima or saddles. RPBE has no dispersion term, so can put a state that dispersion binds, as it does a large adsorbed molecule, far too high.", "search": "Paths were searched with the potential PET-MAD (PET-MAD-S 1.6, learned from r²SCAN without spin), with D3(BJ) added. From 2 choices of reacting atoms it relaxed 112 poses with the bonds half made, tried to climb from 16 of them to saddles, and drove the bonds from 10 other starts, and found 10 paths, repeats included. The choices were of these sorts: the two bonds swap partners; the molecule's Ge atom gives one of its own H atoms to the leaving group, and takes the surface's. 3 of the lowest paths were then tried in DFT. The record gives one that runs downhill from the gas if there is one, and otherwise the lowest, preferring those without side reactions. Each saddle has a negative curvature in DFT, and was followed down on both sides. A lower path, or another reaction altogether, may exist. Any barrier between the gas and the path's start wasn't searched for in DFT.", "zero_point_terms": "They are harmonic, from the vibrations of 10 atoms at and around the reacting bonds, with all the others held. Each is for r²SCAN+rVV10's own states, and needn't suit a method whose value is between others.", "warnings": "The optimiser's points go through the program's interface for dynamics, which can warn of a trajectory's energy whenever the search jumps to an unrelated structure. A real change of electronic state at a given structure shows against its single point, and is then listed as a doubt."}, "known_errors": ["This sort of step hasn't been checked against measurements. Where 17 of our saddles' energies from the gas were set against experiments, mostly for small molecules on silicon and metals, r²SCAN+rVV10 was off by 0.38 eV on average (70% of their mean size), and too low in 16. On the same structures the error was 0.30 eV (55%) in rev-vdW-DF2, 0.28 eV (51%) in RPBE.", "In 94 random steps of this kind, a second search with two to four times the tries found a path more than 0.1 eV lower, or one with no barrier, in 6, where barriers averaged 1.0 eV. Six slower ones hadn't ended, and neither search can find a mechanism that wasn't among its routes.", "On our structures, mostly of non-metals, VASP's single points repeated 133 of r²SCAN+rVV10's barriers to 0.008 eV on average (1% of their mean size), and 159 reaction energies to 0.012 eV (1%). A finer k-mesh moved such values by under 0.01 eV on average (under 1%), and by 0.17 eV at most.", "Energies are electronic ones, extrapolated to no smearing, with no zero-point, thermal or entropy terms and no spin–orbit coupling. They hold for this slab and coverage, and the slab's size wasn't varied for this case."], "doubts": ["Some of these results are doubtful; see the notes after them."], "reacting_bonds": {"site_and_mechanism": "the molecule's Ge atom gives one of its own H atoms to the leaving group, and takes the surface's", "bonds_to_form": ["Ge91–Si5", "Ge91–H89", "H93–H92"], "bonds_to_break": ["Ge91–H92", "Ge91–H93", "Si5–H89"]}, "outcome": "Three saddles were found on the path.", "values": [{"quantity": "barrier, for a part of the step", "definition": "The energy of saddle 1 less that of the path's start. It's the path's largest rise from a minimum to a later saddle.", "eV": {"r²SCAN+rVV10": 2.08, "HSE06-D3(BJ)": 2.16, "rev-vdW-DF2": 1.93, "RPBE": 1.98, "ωB97M-V": 2.26}, "agreement": "The slab's 4 methods with dispersion span 0.33 eV, or 16% of r²SCAN+rVV10's value.", "zero_point_term_to_add_eV": {"r²SCAN+rVV10": -0.12}}, {"quantity": "saddle's energy from the gas, for a part of the step", "definition": "The energy of saddle 1 less that of the reactants apart. It's negative where the saddle lies below the gas's level.", "eV": {"r²SCAN+rVV10": 1.95, "HSE06-D3(BJ)": 1.94, "rev-vdW-DF2": 1.79, "RPBE": 2.07, "ωB97M-V": 2.08}, "agreement": "The slab's 4 methods with dispersion agree on the sign, and span 0.29 eV, or 15% of r²SCAN+rVV10's value. RPBE, without dispersion, has the same sign as r²SCAN+rVV10.", "zero_point_term_to_add_eV": {"r²SCAN+rVV10": -0.09}}, {"quantity": "reverse barrier, for a part of the step", "definition": "The energy of saddle 1 less that of the path's end. It's the largest such rise on the way back from the path's end.", "eV": {"r²SCAN+rVV10": 2.3, "HSE06-D3(BJ)": 2.43, "rev-vdW-DF2": 2.19, "RPBE": 2.13, "ωB97M-V": 2.41}, "agreement": "The slab's 4 methods with dispersion span 0.24 eV, or 10% of r²SCAN+rVV10's value.", "zero_point_term_to_add_eV": {"r²SCAN+rVV10": -0.02}}, {"quantity": "largest rise", "definition": "Each method's own largest rise from one state to a later one, between the reactants and the products, among the states that it calculated. In r²SCAN+rVV10 it's from the path's start to saddle 1.", "eV": {"r²SCAN+rVV10": 2.08, "HSE06-D3(BJ)": 2.16, "rev-vdW-DF2": 1.93, "RPBE": 2.07, "ωB97M-V": 2.26}, "agreement": "The slab's 4 methods with dispersion span 0.33 eV, or 16% of r²SCAN+rVV10's value.", "zero_point_term_to_add_eV": {"r²SCAN+rVV10": -0.12}}, {"quantity": "adsorption energy", "definition": "The energy of the path's start less that of the reactants apart. It's negative where the gas binds, before it reacts. Only places near the reacting sites were searched.", "eV": {"r²SCAN+rVV10": -0.12, "HSE06-D3(BJ)": -0.22, "rev-vdW-DF2": -0.14, "RPBE": 0.09, "ωB97M-V": -0.17}, "agreement": "The slab's 4 methods with dispersion agree on the sign, and span 0.10 eV, or 83% of r²SCAN+rVV10's value. RPBE, without dispersion, has the opposite sign to r²SCAN+rVV10.", "zero_point_term_to_add_eV": {"r²SCAN+rVV10": 0.02}}, {"quantity": "reaction energy", "definition": "The energy of the products apart less that of the reactants apart. It's negative where the step releases energy. The surface after was relaxed from this path's end, and may not be in its lowest form.", "eV": {"r²SCAN+rVV10": -0.32, "HSE06-D3(BJ)": -0.44, "rev-vdW-DF2": -0.36, "RPBE": -0.06, "ωB97M-V": -0.29}, "agreement": "The slab's 4 methods with dispersion agree on the sign, and span 0.15 eV, or 47% of r²SCAN+rVV10's value. RPBE, without dispersion, has the same sign as r²SCAN+rVV10.", "zero_point_term_to_add_eV": {"r²SCAN+rVV10": -0.11}}, {"quantity": "reaction energy before anything leaves", "definition": "The energy of the path's end less that of the reactants apart.", "eV": {"r²SCAN+rVV10": -0.34, "HSE06-D3(BJ)": -0.48, "rev-vdW-DF2": -0.4, "RPBE": -0.06, "ωB97M-V": -0.33}, "agreement": "The slab's 4 methods with dispersion agree on the sign, and span 0.15 eV, or 44% of r²SCAN+rVV10's value. RPBE, without dispersion, has the same sign as r²SCAN+rVV10.", "zero_point_term_to_add_eV": {"r²SCAN+rVV10": -0.08}}, {"quantity": "desorption energy of what leaves", "definition": "The energy of the products apart less that of the path's end. It includes the surface's relaxation afterwards, and no barrier to it was searched for.", "eV": {"r²SCAN+rVV10": 0.02, "HSE06-D3(BJ)": 0.05, "rev-vdW-DF2": 0.04, "RPBE": 0.0, "ωB97M-V": 0.04}, "agreement": "The slab's 4 methods with dispersion agree on the sign, and span 0.03 eV.", "zero_point_term_to_add_eV": {"r²SCAN+rVV10": -0.03}}], "notes": ["Where two minima follow each other on the path, the saddle between them wasn't located. They can differ in conformation or in bonding.", "No rate is given, since the barrier or the vibrations that were calculated don't support one."], "states": {"about": "All of these are r²SCAN+rVV10's, unless a key names another method. An atom's number is its place in the cell, and a bonded neighbour is any atom within about 1.3 times the sum of the covalent radii, which at a saddle can be a mere contact. Energies count from the surface before the step, with any arriving gas far away. An imaginary wavenumber is from DFT's curvature along a direction that the optimiser's model gave, so its size is a lower limit. Stiff vibrations are the harmonic ones above 1300 cm⁻¹, of the atoms around the reacting bonds alone. Bader's charges are left out where their basins were doubtful, and on a slab with covalent bonds between like atoms, where their signs can mislead. Löwdin's are on another scale, and are too positive by the electrons that their orbitals miss, as their mean shows. A slab's gap and edges are those of the whole thin slab at its k-points, surface states and underside included, so they aren't the material's own. Those points omit Γ, so they can overstate even the slab's gap, and serve only to compare states. Where a molecule has no bound empty level, its LUMO is a state of its box. The dipole is the whole cell's, and is positive where its positive end is on top.", "in_order": [{"state": "the surface before the step", "is": "a minimum", "lengths_Å": {"Si5–H89": 1.5}, "stiff_vibrations_per_cm": [2144], "bonded_neighbours_Å": {"Si5": "H89 1.50, Si14 2.35, Si18 2.35, Si17 2.35", "H89": "Si5 1.50"}, "loewdin_charges_e": {"Si5": 0.15, "H89": -0.05, "mean of all atoms": 0.04}, "gap_eV": {"r²SCAN+rVV10": 1.26, "HSE06-D3(BJ)": 1.67}, "band_edges_from_the_vacuum_eV": {"r²SCAN+rVV10": {"highest_filled": -4.99, "lowest_empty": -3.74}, "HSE06-D3(BJ)": {"highest_filled": -5.22, "lowest_empty": -3.54}}, "dipole_e_Å": 0.0}, {"state": "the arriving gas", "is": "a molecule of GeH₄", "lengths_Å": {"H93–H92": 2.48, "Ge91–H92": 1.52, "Ge91–H93": 1.52}, "stiff_vibrations_per_cm": [2165, 2175, 2176, 2176], "bonded_neighbours_Å": {"Ge91": "H92 1.52, H95 1.52, H94 1.52, H93 1.52", "H92": "Ge91 1.52", "H93": "Ge91 1.52"}, "loewdin_charges_e": {"Ge91": 0.39, "H92": -0.04, "H93": -0.04, "mean of all atoms": 0.04}, "homo_lumo_gap_eV": {"r²SCAN+rVV10": 8.5, "HSE06-D3(BJ)": 8.66}}, {"state": "the path's start", "is": "a minimum", "energy_eV": -0.12, "lengths_Å": {"Ge91–Si5": 4.32, "Ge91–H89": 3.0, "H93–H92": 2.48, "Ge91–H92": 1.52, "Ge91–H93": 1.52, "Si5–H89": 1.49}, "stiff_vibrations_per_cm": [2155, 2158, 2167, 2171, 2172], "bonded_neighbours_Å": {"Si5": "H89 1.49, Si17 2.34, Si18 2.35, Si14 2.35", "H89": "Si5 1.49", "Ge91": "H95 1.52, H92 1.52, H94 1.52, H93 1.52", "H92": "Ge91 1.52", "H93": "Ge91 1.52"}, "loewdin_charges_e": {"Si5": 0.16, "H89": -0.06, "Ge91": 0.37, "H92": -0.05, "H93": -0.05, "mean of all atoms": 0.04}, "gap_eV": {"r²SCAN+rVV10": 1.26, "HSE06-D3(BJ)": 1.67}, "dipole_e_Å": 0.0}, {"state": "saddle 1", "is": "a saddle", "energy_eV": 1.95, "lengths_Å": {"Ge91–Si5": 4.44, "Ge91–H89": 3.11, "H93–H92": 1.26, "Ge91–H92": 1.56, "Ge91–H93": 1.7, "Si5–H89": 1.49}, "angles_deg": {"H92–Ge91–Si5": 48, "H93–Ge91–Si5": 65, "H89–Si5–Ge91": 23, "H92–Ge91–H89": 56, "H93–Ge91–H89": 64, "Si5–H89–Ge91": 146, "Ge91–H92–H93": 73, "Ge91–H93–H92": 61}, "imaginary_wavenumber_per_cm": 1137, "stiff_vibrations_per_cm": [1605, 2050, 2104, 2129, 2156], "bonded_neighbours_Å": {"Si5": "H89 1.49, Si17 2.34, Si18 2.35, Si14 2.35", "H89": "Si5 1.49", "Ge91": "H95 1.53, H94 1.53, H92 1.56, H93 1.70", "H92": "Ge91 1.56", "H93": "Ge91 1.70"}, "loewdin_charges_e": {"Si5": 0.15, "H89": -0.06, "Ge91": 0.06, "H92": 0.07, "H93": 0.08, "mean of all atoms": 0.04}, "gap_eV": {"r²SCAN+rVV10": 1.26, "HSE06-D3(BJ)": 1.67}, "dipole_e_Å": -0.03}, {"state": "intermediate 1", "is": "a minimum", "energy_eV": 1.45, "lengths_Å": {"Ge91–Si5": 4.42, "Ge91–H89": 3.16, "H93–H92": 0.79, "Ge91–H92": 1.9, "Ge91–H93": 1.98, "Si5–H89": 1.5}}, {"state": "intermediate 2", "is": "a minimum", "energy_eV": 1.06, "lengths_Å": {"Ge91–Si5": 3.89, "Ge91–H89": 3.29, "H93–H92": 0.74, "Ge91–H92": 3.31, "Ge91–H93": 3.95, "Si5–H89": 1.49}, "other_bonds_since_the_reactants": "Si6–Ge91 and H85–Ge91 formed"}, {"state": "saddle 2", "is": "a saddle", "energy_eV": 1.55, "lengths_Å": {"Ge91–Si5": 2.84, "Ge91–H89": 2.32, "H93–H92": 0.74, "Ge91–H92": 4.35, "Ge91–H93": 4.71, "Si5–H89": 1.53}, "angles_deg": {"H92–Ge91–Si5": 98, "H93–Ge91–Si5": 95, "H89–Si5–Ge91": 55, "H92–Ge91–H89": 87, "H93–Ge91–H89": 80, "Si5–H89–Ge91": 93, "Ge91–H92–H93": 115, "Ge91–H93–H92": 57}, "imaginary_wavenumber_per_cm": 219, "stiff_vibrations_per_cm": [1865, 1926, 1967, 4417], "bonded_neighbours_Å": {"Si5": "H89 1.53, Si14 2.35, Si18 2.36, Si17 2.36, Ge91 2.84", "H89": "Si5 1.53", "Ge91": "H95 1.57, H94 1.58, Si6 2.84, Si5 2.84", "H92": "H93 0.74", "H93": "H92 0.74"}, "loewdin_charges_e": {"Si5": 0.18, "H89": -0.04, "Ge91": 0.15, "H92": 0.03, "H93": 0.04, "mean of all atoms": 0.04}, "gap_eV": {"r²SCAN+rVV10": 1.27, "HSE06-D3(BJ)": 1.68}, "dipole_e_Å": -0.07, "other_bonds_since_the_reactants": "Si6–Ge91 formed"}, {"state": "intermediate 3", "is": "a minimum", "energy_eV": 1.07, "lengths_Å": {"Ge91–Si5": 2.56, "Ge91–H89": 1.79, "H93–H92": 0.74, "Ge91–H92": 3.98, "Ge91–H93": 4.19, "Si5–H89": 1.63}}, {"state": "saddle 3", "is": "a saddle", "energy_eV": 1.11, "lengths_Å": {"Ge91–Si5": 2.43, "Ge91–H89": 1.71, "H93–H92": 0.74, "Ge91–H92": 4.23, "Ge91–H93": 4.7, "Si5–H89": 1.8}, "angles_deg": {"H92–Ge91–Si5": 112, "H93–Ge91–Si5": 114, "H89–Si5–Ge91": 45, "H92–Ge91–H89": 109, "H93–Ge91–H89": 104, "Si5–H89–Ge91": 88, "Ge91–H92–H93": 126, "Ge91–H93–H92": 47}, "imaginary_wavenumber_per_cm": 242, "stiff_vibrations_per_cm": [1510, 2031, 2061, 4411], "bonded_neighbours_Å": {"Si5": "H89 1.80, Si14 2.35, Si18 2.36, Si17 2.37, Ge91 2.43", "H89": "Ge91 1.71, Si5 1.80", "Ge91": "H94 1.54, H95 1.54, H89 1.71, Si5 2.43", "H92": "H93 0.74", "H93": "H92 0.74"}, "loewdin_charges_e": {"Si5": 0.2, "H89": 0.02, "Ge91": 0.03, "H92": 0.03, "H93": 0.04, "mean of all atoms": 0.04}, "gap_eV": {"r²SCAN+rVV10": 1.26, "HSE06-D3(BJ)": 1.68}, "dipole_e_Å": -0.04}, {"state": "the path's end", "is": "a minimum", "energy_eV": -0.34, "lengths_Å": {"Ge91–Si5": 2.38, "Ge91–H89": 1.53, "H93–H92": 0.74, "Ge91–H92": 3.66, "Ge91–H93": 4.21, "Si5–H89": 3.24}, "stiff_vibrations_per_cm": [2118, 2131, 2134, 4413], "bonded_neighbours_Å": {"Si5": "Si14 2.35, Si18 2.35, Si17 2.35, Ge91 2.38", "H89": "Ge91 1.53", "Ge91": "H95 1.53, H89 1.53, H94 1.53, Si5 2.38", "H92": "H93 0.74", "H93": "H92 0.74"}, "loewdin_charges_e": {"Si5": 0.05, "H89": -0.03, "Ge91": 0.24, "H92": 0.03, "H93": 0.05, "mean of all atoms": 0.04}, "gap_eV": {"r²SCAN+rVV10": 1.26, "HSE06-D3(BJ)": 1.68}, "dipole_e_Å": 0.0}, {"state": "the surface after the step", "is": "a minimum", "lengths_Å": {"Ge91–Si5": 2.38, "Ge91–H89": 1.53, "Si5–H89": 3.24}, "stiff_vibrations_per_cm": [2123, 2136, 2137], "bonded_neighbours_Å": {"Si5": "Si14 2.35, Si18 2.35, Si17 2.35, Ge91 2.38", "H89": "Ge91 1.53", "Ge91": "H94 1.53, H95 1.53, H89 1.53, Si5 2.38"}, "loewdin_charges_e": {"Si5": 0.05, "H89": -0.03, "Ge91": 0.24, "mean of all atoms": 0.04}, "gap_eV": {"r²SCAN+rVV10": 1.26, "HSE06-D3(BJ)": 1.68}, "band_edges_from_the_vacuum_eV": {"r²SCAN+rVV10": {"highest_filled": -4.99, "lowest_empty": -3.74}, "HSE06-D3(BJ)": {"highest_filled": -5.23, "lowest_empty": -3.55}}, "dipole_e_Å": 0.0}, {"state": "the leaving gas", "is": "a molecule of H₂", "lengths_Å": {"H93–H92": 0.74}, "stiff_vibrations_per_cm": [4431], "bonded_neighbours_Å": {"H92": "H93 0.74", "H93": "H92 0.74"}, "loewdin_charges_e": {"H92": 0.04, "H93": 0.04, "mean of all atoms": 0.04}, "homo_lumo_gap_eV": {"r²SCAN+rVV10": 10.91, "HSE06-D3(BJ)": 11.49}}]}, "structures": {"about": "Positions in Å of the reacting groups and the atoms that hold them, with the vacuum along +z. The slab is periodic in its plane, so two bonded atoms may be printed a cell apart. The minima and saddles are r²SCAN+rVV10's.", "the path's start": "Si5 1.92 5.55 17.66; Si6 5.77 5.55 17.66; Si14 1.92 3.33 16.92; Si17 0.00 6.66 16.89; Si18 3.85 6.66 16.90; H89 1.90 5.59 19.15; Ge91 2.59 4.11 21.67; H92 3.84 4.51 20.89; H93 1.76 3.16 20.83; H94 3.01 3.42 22.96; H95 1.78 5.36 22.00", "saddle 1": "Si5 1.92 5.55 17.66; Si6 5.77 5.55 17.67; Si14 1.92 3.33 16.91; Si17 0.00 6.66 16.89; Si18 3.84 6.66 16.91; H89 1.89 5.57 19.15; Ge91 3.33 4.72 21.78; H92 3.23 3.82 20.51; H93 2.18 3.63 21.17; H94 3.27 3.81 23.01; H95 2.13 5.67 21.77", "saddle 2": "Si5 1.92 5.53 17.69; Si6 5.78 5.53 17.69; Si14 1.93 3.31 16.93; Si17 0.00 6.65 16.88; Si18 3.85 6.67 16.94; H89 1.66 5.62 19.19; Ge91 3.85 5.05 19.71; H92 2.26 1.30 21.23; H93 1.60 1.35 21.55; H94 3.85 4.43 21.17; H95 3.85 6.56 20.15", "saddle 3": "Si5 1.94 5.53 17.68; Si6 5.77 5.55 17.67; Si14 1.92 3.31 16.92; Si17 0.01 6.65 16.88; Si18 3.85 6.66 16.90; H89 1.00 5.61 19.21; Ge91 2.46 5.22 20.03; H92 2.28 1.15 21.19; H93 1.75 0.84 21.60; H94 1.63 4.07 20.65; H95 2.16 6.47 20.89", "the path's end": "Si5 1.92 5.55 17.67; Si6 5.77 5.55 17.66; Si14 1.92 3.33 16.90; Si17 0.00 6.65 16.90; Si18 3.84 6.65 16.90; H89 0.70 4.78 20.58; Ge91 1.91 5.55 20.05; H92 2.26 2.20 21.48; H93 1.83 1.78 21.92; H94 3.17 4.88 20.59; H95 1.85 6.98 20.59"}, "notes_on_the_results": {"doubts": ["Ge91–H92 parted between intermediate 1 and intermediate 2, where no saddle was located, so the saddles given are those of other parts of the step."]}, "run_times": ["relaxations with the learned potential PET-MAD and D3(BJ) (90 atoms): 19 s on 8 vCPUs (AMD EPYC).", "search for the step's paths with the learned potential PET-MAD and D3(BJ) (95 atoms): 2,847 s on 16 vCPUs (AMD EPYC).", "r²SCAN+rVV10 relaxation in our DFT code, with the learned potential PET-MAD choosing the steps, 4 runs (90 to 95 atoms): 34 to 84 s each on 16 vCPUs (AMD EPYC).", "r²SCAN+rVV10 single point in our DFT code, with a search for lower electronic states, 12 runs (90 to 95 atoms): 63 to 128 s each on 16 vCPUs (AMD EPYC).", "r²SCAN+rVV10 relaxation of a molecule in our DFT code, with the learned potential PET-MAD choosing the steps, 2 runs (2 to 5 atoms): 18 to 26 s each on 8 vCPUs (AMD EPYC).", "r²SCAN+rVV10 single point of a molecule in our DFT code, with a search for lower electronic states, 2 runs (2 to 5 atoms): 19 to 31 s each on 8 vCPUs (AMD EPYC).", "r²SCAN+rVV10 search for saddles and their ends in our DFT code, with the learned potential PET-MAD choosing the steps (95 atoms): 2,226 s on 16 vCPUs (AMD EPYC).", "rev-vdW-DF2 single point of a molecule in our DFT code, with a search for lower electronic states, 2 runs (2 to 5 atoms): 11 to 21 s each on 8 vCPUs (AMD EPYC, Intel Xeon).", "RPBE single point of a molecule in our DFT code, with a search for lower electronic states, 2 runs (2 to 5 atoms): 6 to 9 s each on 8 vCPUs (AMD EPYC).", "HSE06-D3(BJ) single point of a molecule in our DFT code, with a search for lower electronic states, 2 runs (2 to 5 atoms): 15 to 16 s each on 8 vCPUs (AMD EPYC).", "ωB97M-V single point of a molecule in our DFT code, with a search for lower electronic states, 2 runs (2 to 5 atoms): 36 to 60 s each on 8 vCPUs (AMD EPYC, Intel Xeon).", "rev-vdW-DF2 single point in our DFT code, with a search for lower electronic states (90 atoms): 37 s on 16 vCPUs (AMD EPYC).", "RPBE single point in our DFT code, with a search for lower electronic states (90 atoms): 28 s on 16 vCPUs (AMD EPYC).", "HSE06-D3(BJ) single point in our DFT code, with a search for lower electronic states (90 atoms): 21 s on one H200.", "ωB97M-V single point in our DFT code, with a search for lower electronic states (90 atoms): 44 s on one H200.", "rev-vdW-DF2 single points on 6 structures in our DFT code, with a search for lower electronic states (95 atoms): 494 s on 16 vCPUs (AMD EPYC).", "RPBE single points on 6 structures in our DFT code, with a search for lower electronic states (95 atoms): 273 s on 16 vCPUs (AMD EPYC).", "HSE06-D3(BJ) single points on 6 structures in our DFT code, with a search for lower electronic states (95 atoms): 96 s on one H200.", "ωB97M-V single points on 6 structures in our DFT code, with a search for lower electronic states (95 atoms): 242 s on one H200.", "r²SCAN+rVV10 force constants by finite differences in our DFT code, 7 runs (90 to 95 atoms): 163 to 657 s each on 16 vCPUs (AMD EPYC, Intel Xeon).", "r²SCAN+rVV10 force constants by finite differences in our DFT code, 2 runs (2 to 5 atoms): 46 to 53 s each on 8 vCPUs (AMD EPYC, Intel Xeon)."]}